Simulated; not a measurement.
{"formula": "GdScO3", "space_group": "Pnma", "property": "relaxed structure and ground state", "method": {"name": "PBE", "program": "VASP 6.6.1", "in_general": "The crystal is relaxed with density functional theory in VASP, a plane-wave PAW code, using PBE, a GGA functional, with spin. DFT starts from a learned potential's guess (PET-MAD or PET-OMat) where that lies near the starting structure, and from the starting structure too where the guess goes far. A few collinear magnetic orders are tried wherever a moment survives, and the relaxation keeps the starting symmetry unless such an order lowers it. All this is at 0 K, for perfectly ordered crystals, without zero-point energy, spin–orbit coupling, a Hubbard U or long-range dispersion forces. VASP gives the energies, forces and stresses, and our own optimiser moves the atoms and the cell, with the stress corrected for the finite cutoff."}, "values": {"volume_Å3_per_atom": 12.76, "density_g_per_cm3": 6.51, "formation_energy_eV_per_atom": -3.495, "band_gap_eV": 3.22, "least_direct_gap_eV": 3.22, "magnetic_order": "antiferromagnetic", "net_spin_moment_μB_per_formula_unit": 0.0, "largest_atomic_spin_moment_μB": 6.79}, "structure": {"cell": {"a": 5.775, "b": 8.016, "c": 5.512}, "sites": [["Gd", "4c", 0.0592, 0.25, 0.4815], ["Sc", "4a", 0, 0, 0], ["O", "4c", 0.4484, 0.25, 0.6235], ["O", "8d", 0.196, 0.5649, 0.694]], "relaxed_in": "PBE", "starting_structure": "a measured one from the Crystallography Open Database", "before_relaxation": {"space_group": "Pnma", "cell": {"a": 5.742, "b": 7.926, "c": 5.482}, "sites": [["Gd", "4c", 0.0594, 0.25, 0.4839], ["Sc", "4a", 0, 0, 0], ["O", "4c", 0.4494, 0.25, 0.6201], ["O", "8d", 0.1956, 0.5623, 0.6927]]}}, "measured": ["Measured at an unlisted temperature: a = 5.742 Å, b = 7.926 Å and c = 5.482 Å (Zhurnal Neorganicheskoi Khimii 32, 2087, 1987; COD 1539552). The relaxed volume is 2.3% larger. In the measured cell, the relaxed fractional coordinates put every atom within 0.03 Å of its measured place."], "notes_on_the_results": {"notes": ["Relaxed GdScO₃: space group Pnma, 20 atoms in the primitive cell, 12.76 Å³ per atom, 6.51 g/cm³", "Neighbours: Gd has 8 O at 2.27 to 2.89 Å [1 more O at 3.40 Å]. Sc has 6 O (2 at 2.10, 2 at 2.12 and 2 at 2.14 Å) [ScO₆ octahedron]. O1 has 2 Sc at 2.14 Å and 2 Gd at 2.27 and 2.38 Å. O2 has 2 Sc at 2.10 and 2.12 Å and 3 Gd (1 at 2.30, 1 at 2.59 and 1 at 2.89 Å). The shortest Gd–Sc distance is 3.24 Å, Gd–Gd 3.85 Å and Sc–Sc 3.99 Å.", "Formation energy: −3.495 eV per atom, from hcp Gd (space group P6_3/mmc, antiferromagnetic in PBE, unlike the real metal), hcp Sc (space group P6_3/mmc) and O₂ molecules.", "Magnetism: antiferromagnetic, with no net moment. Spins are opposed in all of the Gd–Gd pairs at 3.85 Å and in all at 4.07 Å. The spins form alternating (110) layers, 2.3 Å apart. The pairs that O bridges at over 140° are Gd–O–Gd at 5.34 Å (154°), all parallel. The moments within atomic spheres, whose radii are about 0.4 of each atom's shortest bond and so grow with it, are Gd ±6.79 μB.", "This is the lowest state found from 14 collinear starts. On the structure relaxed from parallel spins, rougher runs with fewer k-points give the states these energies in meV per Gd, by the share of Gd–Gd pairs that are opposed: this order (all at 3.85 Å, all at 4.07 Å, all at 4.13 Å and none at 5.34 Å), −2.6; half at 3.85 Å, half at 4.07 Å, half at 4.13 Å and half at 5.34 Å, −2.6; all at 3.85 Å, half at 4.07 Å, all at 4.13 Å and half at 5.34 Å, −2.5; all at 3.85 Å, half at 4.07 Å, none at 4.13 Å and half at 5.34 Å, −1.9; all at 3.85 Å, none at 4.07 Å, all at 4.13 Å and all at 5.34 Å, −1.8; parallel, 0. With the full k-points, and relaxed only where that promised a gain, this state lies 2.6 meV per Gd below parallel spins. This order promised next to none, so its structure is the one to which the parallel start relaxed. The list leaves out further states, from −1.5 up.", "Band gap (PBE): 3.22 eV, direct, at Γ. The conduction bands are as low at the zone-boundary point k = (0.5, 0.5, 0.5), to within 0.01 eV. Here k is in the reciprocal axes of the conventional cell."]}, "run_times": {"this_calculation": ["VASP, PBE single point, 20 runs (spin-polarised): from 81 s (20 atoms, 24 k-points, light settings) to 14 min (40 atoms, 16 k-points, light settings) on 32 vCPUs, summing to 92 min.", "The learned potential PET-OMat, finite-difference Hessian to precondition DFT's relaxation (20 atoms): 10 s on 4 vCPUs (Intel Xeon).", "VASP, PBE relaxation (20 atoms, 24 k-points, spin-polarised, 3 steps): 4.2 min on 32 vCPUs (Intel Xeon).", "VASP, PBE single point with band energies (20 atoms, 90 k-points, bands at 89 k-points, spin-polarised): 14 min on 32 vCPUs (AMD EPYC).", "Together these used 59 vCPU-hours."]}}